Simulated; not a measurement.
{"formula": "C11H13N5", "space_group": "P-1", "property": "relaxed structure and formation energy", "method": {"name": "r²SCAN+rVV10", "program": "dft", "known_error": "On molecular and organic crystals with hydrogen in our tests, none with a Hubbard U, it put 14 formation energies 0.1 eV per atom below their measured enthalpies, and made volumes 5% too small, on average. Its competing phases and elements may have used any of our builds. Put on one zero, their energies agreed within 0.13 meV per atom in nine of ten, but about one magnetic run in fifty ended in another state."}, "notes": ["The hull is built from a list of measured and predicted phases of these elements, in the same method. Most of those were relaxed by a learned potential and then loosely by DFT, which in a few left the potential's cell as it was.", "The formation energy leaves out zero-point energy, which matters with so much hydrogen.", "The cohesive energy is relative to free atoms, and not to free molecules.", "An organic compound can lie far above the hull and still keep, since its bonds change only over high barriers.", "The groups are judged by their atoms' distances, and leave out bonds to metals.", "A label such as C1 counts that element's sites, in the structure's order.", "The formation energy is relative to graphite, H₂ molecules and N₂ molecules.", "Our list of phases has no other structure of this formula, so none was compared.", "In a crystal of molecules, the gap in r²SCAN+rVV10 was typically 35 to 45% narrower than by G₀W₀ in our tests."], "structure": {"cell": {"a": 8.43, "b": 8.579, "c": 8.878, "alpha": 108.96, "beta": 97.17, "gamma": 112.11}, "sites": [["C", "2i", 0.0233, 0.3468, 0.2513], ["C", "2i", 0.0638, 0.248, 0.772], ["C", "2i", 0.0745, 0.1027, 0.8316], ["C", "2i", 0.2294, 0.3214, 0.4244], ["C", "2i", 0.2376, 0.1724, 0.961], ["C", "2i", 0.3323, 0.8398, 0.6379], ["C", "2i", 0.3634, 0.6777, 0.2027], ["C", "2i", 0.374, 0.2306, 0.0676], ["C", "2i", 0.3814, 0.0076, 0.6322], ["C", "2i", 0.4114, 0.9666, 0.17], ["C", "2i", 0.465, 0.7084, 0.8049], ["H", "2i", 0.0397, 0.9511, 0.1218], ["H", "2i", 0.0609, 0.8128, 0.3257], ["H", "2i", 0.0665, -0.0138, 0.7272], ["H", "2i", 0.0668, 0.3636, 0.8729], ["H", "2i", 0.1738, 0.2982, 0.7202], ["H", "2i", 0.2193, 0.7083, 0.5645], ["H", "2i", 0.2259, 0.6285, 0.134], ["H", "2i", 0.2924, 0.9066, 0.0681], ["H", "2i", 0.3213, 0.0569, 0.555], ["H", "2i", 0.3445, 0.655, 0.8438], ["H", "2i", 0.3695, 0.6532, 0.3156], ["H", "2i", 0.4273, 0.6071, 0.1259], ["H", "2i", 0.455, 0.6009, 0.6908], ["N", "2i", 0.0738, 0.6815, 0.8715], ["N", "2i", 0.1235, 0.3925, 0.3966], ["N", "2i", 0.3297, 0.2697, 0.4681], ["N", "2i", 0.4629, 0.8597, 0.7621], ["N", "2i", 0.4588, 0.8747, 0.2476]], "relaxed_in": "r²SCAN+rVV10", "before_relaxation": {"source": "a measured one from the Crystallography Open Database", "space_group": "P-1", "cell": {"a": 8.564, "b": 8.731, "c": 9.149, "alpha": 107.85, "beta": 99.4, "gamma": 111.59}, "sites": [["C", "2i", 0.0193, 0.3483, 0.2504], ["C", "2i", 0.0712, 0.2491, 0.7759], ["C", "2i", 0.081, 0.1099, 0.838], ["C", "2i", 0.2251, 0.3236, 0.4217], ["C", "2i", 0.2442, 0.1777, 0.9686], ["C", "2i", 0.3315, 0.842, 0.6305], ["C", "2i", 0.3703, 0.6845, 0.203], ["C", "2i", 0.3771, 0.2321, 0.075], ["C", "2i", 0.3778, 0.0064, 0.6285], ["C", "2i", 0.4171, 0.9708, 0.1751], ["C", "2i", 0.464, 0.7086, 0.7942], ["H", "2i", 0.0179, 0.9351, 0.1259], ["H", "2i", 0.038, 0.804, 0.3161], ["H", "2i", 0.0704, 0.003, 0.7484], ["H", "2i", 0.075, 0.35, 0.859], ["H", "2i", 0.171, 0.293, 0.734], ["H", "2i", 0.2335, 0.7245, 0.5638], ["H", "2i", 0.251, 0.641, 0.1293], ["H", "2i", 0.3148, 0.922, 0.0846], ["H", "2i", 0.3246, 0.051, 0.5604], ["H", "2i", 0.3573, 0.6577, 0.8208], ["H", "2i", 0.375, 0.661, 0.2989], ["H", "2i", 0.43, 0.624, 0.1402], ["H", "2i", 0.4597, 0.6199, 0.697], ["N", "2i", 0.0826, 0.6891, 0.8694], ["N", "2i", 0.1299, 0.4051, 0.3935], ["N", "2i", 0.3163, 0.2648, 0.4623], ["N", "2i", 0.4612, 0.8592, 0.7541], ["N", "2i", 0.4649, 0.8784, 0.2493]]}}, "values": {"formation_energy_eV_per_atom": 0.069, "energy_above_hull_meV_per_atom": 290, "cohesive_energy_eV_per_atom": 4.73, "band_gap_eV": 4.26, "gap_is_direct": false, "least_direct_gap_eV": 4.28, "density_g_per_cm3": 1.32, "volume_Å3_per_atom": 9.31, "magnetic_order": "none", "covalent_groups_of_non_metals_per_formula_unit": {"C2N3": 1, "C9H13N2": 1}, "dimensions_of_bonding": 0, "is_polar": false, "nearest_neighbours_Å": {"C–H": 1.08, "C–N": 1.17, "C–C": 1.21}, "neighbours": {"C1 and C4": "2 N at 1.17 to 1.30 Å (172 to 173° apart)", "C2": "3 H at 1.09 Å and 1 C at 1.53 Å", "C3": "2 H at 1.09 Å (107° apart) and 2 C at 1.45 and 1.53 Å (C–C–C 113°)", "C5 and C8": "2 C (1 at 1.21 and 1 at 1.45 Å) (177 to 179° apart)", "C6 and C9": "1 H at 1.08 Å, 1 C at 1.36 Å and 1 N at 1.37 Å (C–C–N 107°)", "C7": "3 H at 1.09 Å and 1 N at 1.46 Å", "C10": "1 H at 1.08 Å and 2 N at 1.33 Å (N–C–N 108°)", "C11": "2 H at 1.09 and 1.10 Å (109° apart), 1 C at 1.45 Å and 1 N at 1.47 Å (C–C–N 112°)", "H1, H2, H3, H4, H5, H6, H7, H8, H9, H10, H11, H12 and H13": "1 C at 1.08 to 1.10 Å", "N1 and N3": "1 C at 1.17 Å", "N2": "2 C at 1.30 Å (124° apart)", "N4 and N5": "3 C at 1.33 to 1.47 Å"}, "lowest_mixture_of_other_formulas": [{"formula": "NH3", "space_group": "P2_13", "share_of_atoms": 0.552, "formation_energy_eV_per_atom": -0.365, "structure_is_from": "the Materials Project"}, {"formula": "C", "share_of_atoms": 0.362}, {"formula": "C3H6N6", "space_group": "P2_1/c", "share_of_atoms": 0.086, "formation_energy_eV_per_atom": -0.23}], "energy_above_that_mixture_meV_per_atom": 290}, "measured": ["Measured at an unlisted temperature: a = 8.564 Å, b = 8.731 Å, c = 9.149 Å, α = 107.85°, β = 99.40° and γ = 111.59° (Schneider et al., Energy & Fuels, 2008; COD 1504340). The relaxed volume is 6.2% smaller. In the measured cell, the relaxed fractional coordinates put every atom but H within 0.12 Å of its measured place, and every H within 0.26 Å. A measured place of H is often rough, above all where it was found with X-rays, which hardly see H and put it too near the atom that it is bonded to."], "notes_on_the_results": {"notes": ["DFT reaches this structure both by itself and after a learned potential has taken the relaxation's first steps. No distortion of lower symmetry was looked for, except any that an order of spins or orbitals brings, so the crystal may be unstable against one.", "Its volume ends 6% smaller than in the measured structure from which it began. The calculation leaves out thermal and zero-point expansion.", "The strongest bonds, judged by their lengths, form separate C₉H₁₃N₂ and C₂N₃ groups, and the shortest contact between those is H–N at 2.12 Å. Between atoms other than H it is N–N at 3.06 Å.", "No moments survive from a start with parallel spins.", "The band gap is indirect, from the zone-boundary point k = (0, 0.5, 0) to the zone-boundary point k = (0, 0, 0.5). The least direct gap lies at the zone-boundary point k = (0, 0, 0.5). Here k is in the reciprocal axes of the conventional cell."]}, "run_times": {"relaxation_and_ground_state": ["The learned potential PET-MAD, first guess at the structure, which DFT may not use (58 atoms): 39 s on 4 vCPUs (AMD EPYC).", "r²SCAN+rVV10 single point, 2 runs (58 atoms, spin-polarised): 14 s (18 k-points) and 15 s (3×3×3 k-mesh) on 16 vCPUs (AMD EPYC).", "r²SCAN+rVV10 relaxation, 5 runs (58 atoms): from 8 s (3×3×3 k-mesh, 2 steps) to 35 s (18 k-points, 16 steps) on 16 vCPUs, summing to 1.9 min.", "r²SCAN+rVV10 single point with band energies, 2 runs (58 atoms, 3×3×3 k-mesh): 13 s (bands at 29 k-points) and 22 s (bands at 97 k-points) on 16 vCPUs (AMD EPYC).", "Together these used 50 vCPU-minutes."]}}